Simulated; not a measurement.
{"formula": "Bi(TeO3)F", "space_group": "P2_1/m", "property": "effective masses", "method": {"name": "r²SCAN without spin–orbit coupling or phonons, as the bare bands' conductivity masses, averaged over each edge's carriers at 300 K", "program": "The DFT code and BoltzTraP2 26.3.1", "known_error": "Without spin–orbit coupling, masses in compounds of Tl, Pb, Bi, Po or At can be far off, and in our tests on two lead chalcogenides were about four times the measured ones or more."}, "notes": ["A carrier's mass is the harmonic mean over directions.", "The distance to the next band is the least at one k-point, among the states within 0.1 eV of the edge.", "Spin–orbit coupling on its heavy atoms can change the masses markedly.", "Coordinates of k are in the reciprocal axes of the conventional cell.", "The remaining notes are on the crystal's structure and ground state.", "With spin–orbit coupling a gap in r²SCAN is usually too narrow, so it needn't be nearer the real one than the gap without."], "structure": {"cell": {"a": 4.567, "b": 7.241, "c": 6.779, "beta": 87.87}, "sites": [["Bi", "2e", 0.1035, 0.25, 0.1387], ["Te", "2e", 0.7941, 0.25, 0.6446], ["O", "2e", 0.114, 0.25, 0.4638], ["O", "4f", 0.0766, 0.5668, 0.1848], ["F", "2e", 0.6337, 0.25, 0.1998]], "relaxed_in": "r²SCAN", "starting_structure": "a calculated one, made by putting other elements into a structure from the Materials Project or the Crystallography Open Database and relaxing it with the learned potential PET-OMat"}, "values": {"electron_mass_mₑ": 1.2, "electron_masses_by_direction_mₑ": {"at 9° from [101]": 0.71, "along b": 1.2, "at 24° from the normal to the bc plane": 2.6}, "electron_density_of_states_mass_mₑ": 1.3, "effective_density_of_conduction_states_at_300_K_per_cm3": 3.8e+19, "conduction_bottom_at": "zone-boundary point k = (0.5, 0, 0.5)", "distance_to_the_next_conduction_band_eV": 0.3, "hole_mass_mₑ": 1.6, "hole_masses_by_direction_mₑ": {"along b": 0.85, "along a": 1.8, "normal to the ab plane": 12}, "hole_density_of_states_mass_mₑ": 4.7, "effective_density_of_valence_states_at_300_K_per_cm3": 2.6e+20, "valence_top_at": "near k = (0.48, 0.47, 0.47)", "distance_to_the_next_valence_band_eV": 0.0}, "ground_state": {"method": "r²SCAN", "program": "dft", "energy_above_hull_meV_per_atom": 35, "magnetic_order": "none"}, "notes_on_the_results": {"notes": ["The remaining notes are on the crystal's structure and ground state.", "The crystal lies 35 meV per atom above another structure of this formula, one built by analogy with a form of BiSeO₃F, in space group Pca2_1.", "Without spin–orbit coupling, a wide gap in r²SCAN of an oxide of Bi is typically within about 10% of the measured edge of absorption."]}, "run_times": {"this_property": ["r²SCAN single point with band energies, 5 runs (12 atoms, 40 k-points): from 7 s (bands at 75 k-points) to 14 s (bands at 320 k-points) on 16 vCPUs (AMD EPYC), summing to 52 s.", "r²SCAN single point with band energies (12 atoms, 40 k-points, bands at 1 k-point): 9 s on 4 vCPUs (AMD EPYC).", "BoltzTraP2, band interpolation and Boltzmann transport (12 atoms, 4 bands, 569 irreducible k-points): 7 s on 4 vCPUs (AMD EPYC).", "Together these used 15 vCPU-minutes."]}}